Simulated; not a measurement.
{"formula": "Ni7Au2", "space_group": "P-31m", "property": "optical response and colour of a metal", "method": {"name": "r²SCAN", "program": "dft", "known_error": "In our tests on 21 metals, its reflectance near 633 nm missed the measured one by 4 percentage points in the median, but by 19 to 28 in copper, TiN and AuAl₂, and in an earlier test by 38 in VN."}, "notes": ["The spectrum is that of independent particles, without local fields or spin–orbit coupling. The free electrons' damping isn't calculated, but taken as 0.1 eV. The transitions between bands are smeared by 0.1 eV, and their lifetimes, which would smooth peaks and dips, are left out.", "A reflectance is a flat surface's at normal incidence, and the colour is that of its mirror reflection in daylight. They and ε are means over polarisations. The film is free-standing and has that mean ε, and the sunlight is AM1.5G. The sphere is far smaller than the wavelength, and a value for a range is a mean over photon energy.", "r²SCAN puts the filled d bands of Au too high, so any transitions from them begin too low, in a true metal by some tenths of an eV. These are the figures of the magnetic order that is given, and can change much with that order. The plasma energy and colour can be far off if the moments are false.", "The lowest plasmon is taken as the first energy at which ε₁ rises through zero with an ε₂ under 2, or under 5 if that zero is sharp.", "The remaining notes are on the crystal's structure and ground state.", "r²SCAN can give a metal moments that are too large, or that the real one lacks, and can choose the wrong order."], "structure": {"cell": {"a": 4.533, "c": 6.23}, "sites": [["Ni", "1a", 0, 0, 0], ["Ni", "6k", 0.326, 0, 0.3492], ["Au", "2c", "1/3", "2/3", 0]], "relaxed_in": "r²SCAN", "starting_structure": "a guess, made by putting other elements into a known structure and scaling its cell"}, "values": {"unscreened_plasma_energy_of_free_electrons_eV": 6.15, "least_unscreened_plasma_energy_over_polarisations_eV": 5.97, "polarisation_of_plasmon_and_onset": "none, as they are those of the mean ε", "lowest_plasmon_eV": null, "interband_onset_eV": null, "reflectance_percent": {"450 nm": 62, "550 nm": 68, "633 nm": 71, "650 nm": 72}, "permittivity_at_633_nm": {"ε1": -15, "ε2": 18}, "interband_ε2": {"0.5 eV": 85, "0.75 eV": 46, "1 eV": 33, "1.25 eV": 26, "1.5 eV": 27, "2 eV": 17, "3 eV": 9.1, "5 eV": 6.2}, "plasmonic_quality_−ε1/ε2_at_633_nm": 0.81, "colour_CIELAB": {"L*": 86, "a*": 0, "b*": 5, "C*": 5}, "sunlight_absorbed_by_an_opaque_piece_percent": 27, "daylight_through_a_10_nm_film_percent": 24, "width_of_hyperbolic_range_eV": 0.0, "absorption_of_a_small_sphere_in_water_um2_per_um3": {"400 to 700 nm": 18, "700 to 1350 nm": 3.5}, "mean_interband_ε2_from_800_to_2500_nm": 38}, "ground_state": {"method": "r²SCAN", "program": "dft", "energy_above_hull_meV_per_atom": 148, "magnetic_order": "ferromagnetic"}, "notes_on_the_results": {"notes": ["The free electrons' plasma energy is 6.15 eV (6.2 across c and 6.0 along c). The mean ε₁ first rises through zero at 9.37 eV, but with an ε₂ of 2.5 that is too damped to count as a plasmon. With such a loss a zero counts only if its width is under a fifth of its energy, and this one's width is more than that energy. The mean ε has no plasmon up to 24 eV.", "The mean ε₂ of the transitions between bands is already over 1 at 0.3 eV, the lowest energy that is looked at, so no onset is given.", "At 633 nm, depending on the polarisation, it reflects 70% across c and 73% along c, a contrast of 4 points by the unrounded values.", "The absorption of a small sphere of it in water has no strong, clear peak between 0.5 and 5 eV, but rises to 81 μm² per μm³ by 5 eV. The sphere's plasmon needs ε₁ near −3.5 and a small ε₂."]}, "run_times": {"this_property": ["r²SCAN single point with independent-particle optics (9 atoms, 968 k-points, 158 bands, k·p interpolation between the k-points, spin-polarised): 1.9 min on 16 vCPUs (AMD EPYC)."]}}